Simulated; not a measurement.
{"formula": "Zn2GeSiN4", "space_group": "P2_1", "property": "point defect", "of": {"defect": "Li on Zn's site", "site": ["Zn", "2a", 0.0787, 0, 0.3721]}, "method": {"name": "r²SCAN supercell at one k-point, searched from several starting structures in PBEsol, corrected for its size, and set against HSE06's band edges", "program": "VASP 6.6.1, with our DFT code for the band edges and the permittivity, and pydefect 0.10.1 for the correction", "known_error": "Twenty-four acceptors' levels were 0.26 eV from measured ones on average, and mostly too deep, and localised holes were up to 0.8 eV too deep; formation energies were 0.5 eV off for Schottky and Frenkel pairs, nearly all in halides, and a like calculation of neutral oxygen vacancies was 0.8 eV off."}, "notes": ["Charges from +1 to −1 were calculated, in a supercell of 64 atoms whose images lie 9.7 Å apart. There, at one mean-value k-point, away from Γ, VASP relaxed eleven defect structures with PBEsol, and then, with r²SCAN, the best at each charge that the defect held. A relaxation stops, often at its first step in the second functional, once it is predicted to gain under 4 meV more in the first or 8 meV in the second, and that gain is counted. One that runs out of steps may have up to 50 meV left. The size correction (after Kumagai and Oba) uses a static permittivity of 9.3 to 10.1 by axis. Of two sites it is on the one that is lowest at a charge of −1, by 0.02 eV in PBEsol. Its other charges were started only there, and on another site its levels may differ.", "The remaining notes are on the crystal's structure and ground state.", "The gap in r²SCAN is typically 20 to 30% too narrow, by our tests."], "caution": "Some of these results are doubtful; see the notes after them.", "values": {"host_band_gap_eV": 4.16, "stable_charges": [0, -1], "further_charges_may_be_stable": true, "transition_levels": [{"charges": "0/-1", "above_valence_band_eV": 0.74, "below_conduction_band_eV": 3.42, "kind": "hole localised at the defect"}], "formation_energy_with_fermi_level_at_valence_band_top_eV": {"0": 2.1, "-1": 2.84}, "formation_energy_with_fermi_level_in_mid_gap_eV": 0.76, "growth_for_these_energies": {"chemical_potentials_from_elements_at_0_K_eV": {"Li": -0.93, "Zn": 0.0}, "in_equilibrium_with": ["the phases into which the crystal would decompose, in its place", "elemental Ge", "elemental Zn", "solid ZnGeN₂ from the Materials Project", "solid LiZn₁₃ from the Materials Project"]}, "unpaired_electrons": {"0": 1, "-1": 0}, "capture_of_a_carrier": {"charge_before": 0, "captures": "electron", "zero_phonon_line_eV": 3.42, "relaxation_energy_eV": 0.73, "mean_phonon_energy_meV": 67, "huang_rhys_factor": 11.0, "classical_barrier_to_nonradiative_capture_eV": 2.46, "emission_peak_if_radiative_eV": 2.68, "emission_width_at_300_K_eV": 0.56}}, "structure": {"cell": {"a": 5.343, "b": 5.098, "c": 6.342, "beta": 90.25}, "sites": [["Zn", "2a", 0.0787, 0, 0.3721], ["Zn", "2a", 0.4106, 0.5009, 0.8788], ["Ge", "2a", 0.4245, 0.503, 0.3704], ["Si", "2a", 0.0742, -0.0011, 0.8786], ["N", "2a", 0.0573, 0.3423, 0.9035], ["N", "2a", 0.091, 0.4007, 0.3482], ["N", "2a", 0.3864, 0.8991, 0.8603], ["N", "2a", 0.4361, 0.8653, 0.3879]], "relaxed_in": "r²SCAN", "starting_structure": "a calculated one from the Materials Project"}, "ground_state": {"method": "r²SCAN", "program": "our DFT code", "energy_above_hull_meV_per_atom": 6, "magnetic_order": "none"}, "notes_on_the_results": {"notes": ["Aligned by the mean electrostatic potential, HSE06's valence-band top lies 0.68 eV below r²SCAN's, and its conduction-band bottom 0.26 eV above r²SCAN's, whose gap is 3.22 eV with the supercell's settings. Unless it is said below, a deep level stays put while those edges move, so its depth changes by that edge's shift.", "At the level (0/−1) the hole is localised on a single N (one with 1 Ge, 1 Li, 1 Si and 1 Zn neighbours). Its energy is taken from the orbital that it empties, in the distorted cell with that orbital filled, since r²SCAN would spread it out, and moves with the valence-band top from r²SCAN to HSE06. It isn't known whether the defect can turn positive, since no starting structure put a second hole into the first one's distortion.", "At a charge of −1, it has 4 N at 2.03 to 2.09 Å, where Zn had 4 N at 2.03 to 2.06 Å. At a charge of 0 the defect has the localised hole. 52% of its orbital is on one N, with 14% on another N nearby. The first N's bond to Si, of 1.72 Å, lengthens by 0.04 Å, its bond to Ge, of 1.84 Å, lengthens by 0.05 Å, its bond to Zn, of 2.02 Å, hardly changes, and its bond to Li, of 2.08 Å, lengthens by 0.37 Å. The N moves 0.21 Å relative to those neighbours.", "By these energies the crystal can't form from N₂ at 1000 K and 1 bar (−1.03 eV for N), so, of the growths that its competing phases allow, the one that needs the least of that gas is taken, whether or not it is the best. These energies put the crystal 6 meV per atom above its competing phases of other formulas, which is within the functional's error, so it is taken as level with them, which narrows the chemical potentials' range or fixes them.", "At a charge of 0 the defect can capture an electron from the conduction-band bottom, which frees 3.42 eV. The atoms then move, by 1.4 amu^½ Å in mass-weighted distance, and give 0.73 eV to phonons, so the emission peaks at 2.68 eV. Of that relaxation, 0.19 eV is the correction for the cell's size, mostly for the ions' polarisation beyond it. The motion and its forces are only those within the cell. By the forces that set off that motion, the phonons' mean energy is 67 meV, and so the Huang–Rhys factor is 11. That makes the band 0.52 eV wide at half its height in the cold, and 0.56 eV at 300 K. The two states' parabolas cross 2.5 eV up, which is the classical barrier to capture without light. Any error in HSE06's gap passes into these energies. Stiff modes rule the phonons' mean energy, so the Huang–Rhys factor is a lower bound. In our tests in GaN, this method's emission peaks were 0.15 to 0.9 eV too low.", "With the Fermi level less than 1.32 eV below the conduction-band bottom its energy is below zero, so it would form until it had pushed the Fermi level back.", "Only the nearest neighbours are listed, so longer bonds may be left out. HSE06 often makes so wide a gap too narrow, by a few tenths of an eV or, in the widest, by over 2 eV, so levels may lie further from one edge or both than is given, and one just inside the true gap may be missed. The edges' error also passes into the formation energies of charged states, and of those with a shallow or localised carrier."]}, "run_times": {"this_property": ["Our DFT code, r²SCAN single point (16 atoms, 54 k-points): 17 s on 4 vCPUs (Intel Xeon Platinum 8259CL).", "Our DFT code, HSE06 single point with band energies (16 atoms, 36 k-points, bands at 3 k-points): 67 s on 16 vCPUs (Intel Xeon).", "Our DFT code, r²SCAN single point with band energies (16 atoms, 108 k-points, bands at 4 k-points): 25 s on 4 vCPUs (Intel Xeon 6975P-C).", "Our DFT code, r²SCAN DFPT Γ-point phonons, permittivity and Born charges with their ground state (16 atoms, 54 k-points, further k-points of its own for the field's response): 1.7 min on 4 vCPUs (Intel Xeon 6975P-C).", "pydefect, finite-size charge corrections, 16 runs: 1 to 3 s each on 4 vCPUs, summing to 35 s.", "Its runs, timed or not, include those on the perfect crystal, and any on an element, but not those behind its hull of competing phases."]}}